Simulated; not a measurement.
{"material": "Al0.67Sc0.33N with Y on 16.7% of the cation sites, as a (0001) film at 0% biaxial strain", "series": ["Wurtzites with 8 Y on cation sites, in a cell of 48 formula units, as a film at 0% strain: the host changes", "Al0.67Sc0.33N with 8 X on cation sites, in a cell of 48 formula units, as a film at 0% strain: the element X changes", "Al0.67Sc0.33N with n Y on cation sites, in a cell of 48 formula units, as a film at 0% strain: the number n changes", "Al0.67Sc0.33N with 8 Y on cation sites, in a cell of 48 formula units, as a film: the strain changes"], "method": "Plane-wave PAW DFT in our DFT code, with static nuclei, in a neutral periodic cell of 48 formula units, Al24Sc16Y8N48. Structures were searched with the learned potential PET-MAD, which also proposed the steps, and relaxed on r²SCAN+rVV10's forces at the k-point (¼, ¼, ¼). Values in r²SCAN, PBEsol and LDA are each relaxed again in that functional, on its own lattice, and HSE06's are single points on the r²SCAN+rVV10 structures. Energies, gaps and charges are taken on four k-points that include Γ, after a search for lower electronic states, which also tries spin in the main method, and in the others if the gap is narrow. A gap is between the last filled and the first empty level there, a defect's included. The smooth cutoff is centred at 570 eV, or 510 eV in HSE06. The film is a bulk cell with no surfaces, whose plane is held at this strain from the same composition's stress-free wurtzite phase (positive is tensile). Its height is free. The cations are in one fixed quasi-random arrangement. Coordinations are Hoppe's effective ones, with their weighted bond lengths. The dopants' and vacancies' sites aren't searched again in the reversed state, so it can differ in energy. Uniform reversal is a climbing elastic band on which the columns of atoms along c are held in step. The atoms are otherwise free. A barrier is its top over the starting state. That top wasn't tested for a second unstable direction, so a lower way may lie beside it. The polarisation is half the charge that a reversal moves along c, by Berry phases. Those phases, and the images' and the reversed state's energies, are at (¼, ¼, ¼). The steepest slope is the field along c at which the band's own path would run downhill throughout. Nothing is relaxed in a field, so it only estimates the intrinsic coercive field. Real films switch by nuclei and moving walls, at lower fields. The free path holds no atoms, and its barrier depends on the cell's size. It was searched with PET-MAD, on which its way between the saddles rests. The other methods have only the saddle that is highest in the main one.", "known_errors": ["The checks against measurements give mean differences, for r²SCAN+rVV10 unless another method is named. Our marks were set beforehand. A value's is in brackets, and changes between compositions or stresses have to be within 50% of their size, with 80% going the right way.", "The polarisation, against the remanent one of AlScN, AlBN, AlYN, AlGdN, GaScN and ZnMgO films: 7% off on 15 values (mark 10%); the changes are 37% off; 6 of 6 go the right way. This met our marks.", "The steepest slope of a uniform reversal's energy against its polarisation, in stress-free cells, against alloy films' coercive fields: 4.0 times as large on 9 values (mark 50%). This missed our marks. In clamped AlScN it's 6 times. Films switch by nuclei and moving walls.", "That slope's relative changes, against those of coercive fields: the changes are 39% off; 12 of 14 go the right way. This met our marks.", "Barriers have no measured values. Other dopants weren't checked, nor the effects of vacancies.", "VASP's r²SCAN+rVV10 differs by 1% on 6 barriers (of 228 meV per formula unit on average).", "In undoped crystals, on 24 barriers (of 409 meV per formula unit on average), the differences from the RPA are 3% for r²SCAN+rVV10, 4% for r²SCAN, 8% for PBEsol, 4% for LDA and 2% for HSE06.", "The free path is searched twice, the second time harder, and the lower sound one is kept. ", "Our DFT code warns that the Berry phases' mesh is coarse, but 2×2×4 k-points changed 7 polarisations by 0.2% at most.", "Another quasi-random arrangement of the dopants changed 12 uniform barriers by 4% on average, and 19 meV per formula unit at most."], "starting_state": {"r²SCAN+rVV10": {"a_A": 3.404, "c_A": 5.007, "c_over_a": 1.471, "mean_u": 0.4088, "least_and_most_buckling_of_a_column_A": [0.22, 0.64], "volume_per_cation_site_A3": 25.12, "by_element": {"Al": {"coordination": 3.9, "bond_A": 1.92, "bader_charge_e": 2.48}, "Sc": {"coordination": 4.0, "bond_A": 2.102, "bader_charge_e": 1.88}, "Y": {"coordination": 4.1, "bond_A": 2.234, "bader_charge_e": 1.97}, "N": {"coordination": 3.6, "bond_A": 1.994, "bader_charge_e": -2.2}}, "mean_stress_in_the_plane_GPa": 0.0}, "gap_eV": {"r²SCAN+rVV10": 3.12, "HSE06": 3.97}}, "uniform_reversal": {"by the layered hexagonal structure": {"motion": "Each buckled layer flattens, and buckles the other way.", "barrier_meV_per_formula_unit": {"r²SCAN+rVV10": 174.9, "r²SCAN": 187.8, "PBEsol": 132.1, "LDA": 123.7, "HSE06": 172.0}, "polarisation_uC_per_cm2": {"r²SCAN+rVV10": 89.5, "r²SCAN": 91.4, "PBEsol": 85.5, "LDA": 83.8}, "steepest_slope_as_a_field_there_and_back_MV_per_cm": {"r²SCAN+rVV10": [17.9, 18.4], "r²SCAN": [18.7, 19.3], "PBEsol": [14.3, 14.7], "LDA": [14.3, 14.3]}, "reversed_state's_energy_meV_per_formula_unit": {"r²SCAN+rVV10": -0.6, "r²SCAN": -0.8, "PBEsol": -0.1, "LDA": 0.2}, "r²SCAN+rVV10": {"anions'_mean_travel_against_the_cations_A": 0.915, "effective_charge_of_an_anion_over_that_travel_e": -3.07, "images": {"charge_switched_uC_per_cm2": [0.0, 4.6, 12.6, 25.0, 42.9, 65.1, 90.1, 114.2, 136.0, 153.7, 166.2, 174.3, 179.1], "energy_meV_per_formula_unit": [0.0, 5.7, 25.2, 59.4, 107.1, 153.8, 174.1, 154.8, 109.1, 60.9, 25.4, 5.1, -0.6], "largest_force_left_eV_per_A": 0.03}}, "top": {"r²SCAN+rVV10": {"a_A": 3.404, "c_A": 4.642, "c_over_a": 1.364, "mean_u": 0.5006, "least_and_most_buckling_of_a_column_A": [-0.02, 0.02], "volume_per_cation_site_A3": 23.29, "by_element": {"Al": {"coordination": 3.5, "bond_A": 1.886, "bader_charge_e": 2.5}, "Sc": {"coordination": 4.4, "bond_A": 2.085, "bader_charge_e": 1.86}, "Y": {"coordination": 4.6, "bond_A": 2.211, "bader_charge_e": 1.94}, "N": {"coordination": 3.6, "bond_A": 1.976, "bader_charge_e": -2.19}}, "mean_stress_in_the_plane_GPa": -16.2}, "gap_eV": {"r²SCAN+rVV10": 1.35, "HSE06": 2.04}}}}, "lowest_free_path_found": {"search": "PET-MAD relaxed 10 paths, towards 1 reversed state. The one that was kept, by its r²SCAN+rVV10 top, began as the route by the layered hexagonal structure, taken by single columns. It has 12 high summits in PET-MAD, of which r²SCAN+rVV10 refined 1.", "barrier_meV_per_formula_unit": {"r²SCAN+rVV10": 45.6, "r²SCAN": 44.9, "PBEsol": 40.9, "LDA": 40.6, "HSE06": 43.1}, "r²SCAN+rVV10": {"barrier_eV_per_cell": 2.19, "barrier_over_the_lowest_uniform_one": 0.26, "columns_at_the_top": {"under a fifth of the way": 9, "on their way": 2, "over four fifths of the way": 13}}, "top": {"r²SCAN+rVV10": {"a_A": 3.404, "c_A": 5.002, "c_over_a": 1.469, "mean_u": 0.5177, "least_and_most_buckling_of_a_column_A": [-0.65, 0.63], "volume_per_cation_site_A3": 25.1, "by_element": {"Al": {"coordination": 3.9, "bond_A": 1.911, "bader_charge_e": 2.48}, "Sc": {"coordination": 4.0, "bond_A": 2.095, "bader_charge_e": 1.88}, "Y": {"coordination": 4.2, "bond_A": 2.242, "bader_charge_e": 1.97}, "N": {"coordination": 3.5, "bond_A": 1.985, "bader_charge_e": -2.2}}, "mean_stress_in_the_plane_GPa": -2.1}, "gap_eV": {"r²SCAN+rVV10": 2.68, "HSE06": 3.46}}}, "changes": {"from": "Al0.67Sc0.33N with Y on 16.7% of the cation sites, stress-free", "the barrier to uniform reversal by the layered hexagonal structure, in meV per formula unit": {"r²SCAN+rVV10": 85.5, "r²SCAN": 90.0, "PBEsol": 73.9, "LDA": 69.6, "HSE06": 86.4, "methods_agree_on_the_sign": "yes"}, "the barrier on the lowest free path found, in meV per formula unit": {"r²SCAN+rVV10": 2.9, "r²SCAN": 3.3, "PBEsol": 2.0, "LDA": 2.1, "HSE06": 3.1, "methods_agree_on_the_sign": "too close to tell"}, "the polarisation that reverses by the layered hexagonal structure, in μC/cm²": {"r²SCAN+rVV10": 0.0, "r²SCAN": -0.1, "PBEsol": -0.3, "LDA": -0.4, "methods_agree_on_the_sign": "too close to tell"}}, "r²SCAN+rVV10_structure_at_the_top_by_the_layered_hexagonal_structure": {"cell_A": [[10.212, 0.0, 0.0], [0.0, 11.792, 0.0], [0.0, 0.0, 9.284]], "fractional_positions": {"Al": "0.0007 0.0081 0.9928; 0.1658 0.2435 0.9794; 0.0026 0.1595 0.2178; 0.9953 0.0081 0.4624; 0.9962 0.1523 0.7364; 0.1646 0.9304 0.2287; 0.0035 0.5015 0.4701; 0.9949 0.6817 0.7328; 0.1581 0.9263 0.7272; 0.3398 0.1620 0.2231; 0.5020 0.4064 0.2348; 0.5112 0.2491 0.4725; 0.3376 0.5008 0.9792; 0.4899 0.7503 0.9839; 0.4996 0.9201 0.2142; 0.4905 0.7452 0.4699; 0.4976 0.9183 0.7425; 0.8451 0.2385 0.9957; 0.6673 0.1686 0.2135; 0.8341 0.2462 0.4559; 0.6744 0.1604 0.7434; 0.8300 0.9304 0.2208; 0.6683 0.4878 0.4668; 0.8396 0.9293 0.7365", "Sc": "0.1802 0.4068 0.2221; 0.0097 0.5008 0.9817; 0.1615 0.7617 0.9746; 0.1576 0.7645 0.4813; 0.3275 0.9977 0.9814; 0.4987 0.2485 0.9825; 0.3403 0.9919 0.4742; 0.3377 0.1588 0.7312; 0.5053 0.4043 0.7146; 0.3286 0.6714 0.2249; 0.3434 0.5048 0.4710; 0.3243 0.6767 0.7277; 0.6657 0.0031 0.9807; 0.8419 0.4042 0.2287; 0.8236 0.7662 0.9776; 0.6494 0.6663 0.2256", "Y": "0.1662 0.2363 0.4746; 0.1712 0.4178 0.7279; 0.9925 0.6757 0.2266; 0.6623 0.0120 0.4780; 0.8500 0.3975 0.7209; 0.6701 0.4903 0.9822; 0.8184 0.7563 0.4805; 0.6564 0.6670 0.7277", "N": "0.9982 0.0009 0.2226; 0.1721 0.2298 0.2214; 0.9793 0.1601 0.4633; 0.1614 0.4237 0.4710; 0.0003 0.9997 0.7334; 0.1511 0.2312 0.7334; 0.0061 0.1654 0.9926; 0.1849 0.4076 0.9827; 0.0103 0.4938 0.2181; 0.1699 0.7747 0.2282; 0.9978 0.6580 0.4798; 0.1533 0.9384 0.4719; 0.0040 0.5271 0.7338; 0.1484 0.7684 0.7270; 0.9915 0.6749 0.9793; 0.1520 0.9297 0.9843; 0.3366 0.0022 0.2258; 0.4989 0.2456 0.2212; 0.3644 0.1624 0.4803; 0.5118 0.4045 0.4740; 0.3306 0.9861 0.7304; 0.5176 0.2330 0.7340; 0.3239 0.1679 0.9740; 0.4826 0.4151 0.9766; 0.3524 0.4957 0.2349; 0.4904 0.7647 0.2175; 0.3297 0.6780 0.4751; 0.5009 0.8960 0.4754; 0.3503 0.5088 0.7173; 0.4858 0.7665 0.7374; 0.3325 0.6607 0.9793; 0.4974 0.9072 0.9821; 0.6604 0.0059 0.2215; 0.8381 0.2316 0.2213; 0.6718 0.1924 0.4641; 0.8437 0.4124 0.4665; 0.6645 0.9987 0.7382; 0.8369 0.2154 0.7316; 0.6806 0.1744 0.9925; 0.8554 0.3940 0.9813; 0.6621 0.4842 0.2321; 0.8086 0.7730 0.2235; 0.6356 0.6474 0.4674; 0.8469 0.9315 0.4733; 0.6718 0.4863 0.7189; 0.8408 0.7703 0.7359; 0.6496 0.6747 0.9825; 0.8438 0.9359 0.9847"}}, "run_times": ["one route's r²SCAN+rVV10 relaxations and elastic bands in our DFT code, with starts and steps from PET-MAD (96 atoms): 956 s on 8 vCPUs (AMD EPYC 9755).", "a search for paths with PET-MAD, and its r²SCAN+rVV10 saddles in our DFT code, 2 runs (96 atoms): 1,756 to 4,140 s each on 16 vCPUs (Intel Xeon 6975P-C).", "r²SCAN+rVV10 single points in our DFT code, with a search for lower electronic states and Bader charges (96 atoms): 669 s on 8 vCPUs (AMD EPYC 9755).", "the phases, bands and saddle relaxed again in r²SCAN, in our DFT code, with steps from PET-MAD (96 atoms): 561 s on 8 vCPUs (AMD EPYC 9755).", "r²SCAN single points in our DFT code, with a search for lower electronic states (96 atoms): 289 s on 8 vCPUs (AMD EPYC 9755).", "the phases, bands and saddle relaxed again in PBEsol, in our DFT code, with steps from PET-MAD (96 atoms): 388 s on 8 vCPUs (AMD EPYC 9755).", "PBEsol single points in our DFT code, with a search for lower electronic states (96 atoms): 50 s on 8 vCPUs (AMD EPYC 9755).", "the phases, bands and saddle relaxed again in LDA, in our DFT code, with steps from PET-MAD (96 atoms): 608 s on 8 vCPUs (AMD EPYC 9755).", "LDA single points in our DFT code, with a search for lower electronic states (96 atoms): 49 s on 8 vCPUs (AMD EPYC 9755).", "HSE06 single points in our DFT code, with a search for lower electronic states (96 atoms): 62 s on one H100.", "r²SCAN+rVV10 single points in our DFT code, with a search for lower electronic states and Berry phases (96 atoms): 654 s on 8 vCPUs (AMD EPYC 9755).", "r²SCAN single points in our DFT code, with a search for lower electronic states and Berry phases (96 atoms): 430 s on 8 vCPUs (AMD EPYC 9755).", "PBEsol single points in our DFT code, with a search for lower electronic states and Berry phases (96 atoms): 109 s on 8 vCPUs (AMD EPYC 9755).", "LDA single points in our DFT code, with a search for lower electronic states and Berry phases (96 atoms): 103 s on 8 vCPUs (AMD EPYC 9755)."]}